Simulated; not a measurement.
{"material": "LaAl₀.₂₅Y₀.₇₅O₃/LaScO₃ on LaScO₃(001)", "family": "junctions of perovskite oxides", "design": {"substrate": "LaScO3", "face": "001", "first": "LaAl0.25Y0.75O3", "second": "LaScO3"}, "junction": "LaAl₀.₂₅Y₀.₇₅O₃/LaScO₃ on LaScO₃(001)", "structure": "perovskite", "substrate": "LaScO₃", "face": "(001)", "method": {"program": "dft", "version": "0.2.0 for most permittivities and relaxations of superlattices", "settings": "PAW at 520 eV. Each layer is relaxed in r²SCAN as a strained bulk crystal. Its band edges are those of a dielectric-dependent hybrid, which is PBE0 with its share of exact exchange set once to the inverse of the layer's electronic permittivity in r²SCAN. r²SCAN adds the shifts from a finer k-mesh and from spin–orbit coupling. The potentials at the atoms of an r²SCAN superlattice line up the two layers, whose middles are held while the interfaces relax, and the barriers are the mean of its two interfaces'."}, "check_against_measurements": {"summary": "The barrier for holes was compared with five measured junctions (Schafranek et al., 2011; Treske et al., 2015; Baniecki et al., 2017; Kim et al., 2019; Hoffmann et al., 2026), which are too few for a verdict. Two of the five are photoemission values that their authors think 0.3 and 0.4 eV too small, and two more junctions were left out since laboratories disagree. Its mean error was 0.58 eV in a value, more than the measured values' mean size of 0.34 eV, and 0.43 eV in a change between two junctions, which beats predicting no change (0.73 eV) only through one of the five. Two barriers calculated as 1.1 eV were measured as 0.16 and 0.30 eV, and one calculated as −0.54 eV as 0.15 eV. HSE06, which hadn't been chosen beforehand, did better on the same five, with 0.37 eV in a value and 0.16 eV in a change. The barrier for electrons did worse than predicting no change, with a mean error of 1.2 eV on six junctions, whose values were derived from valence offsets and gaps, or from tunnelling fits that their authors call underestimates (Kim et al., 2017 and 2019; Cho et al., 2021). Alloys and the gaps are unchecked.", "properties": {"barrier for holes": {"bar": "missed, with too few cases, an error in a change of 0.43 eV, against a bar of 0.35 and 0.73 for predicting no change, and an error in a value of 0.58 eV, against a bar of 0.17", "least_change_taken_as_resolved": "0.75 eV"}}, "failed": {"barrier for electrons": "an error in a change of 0.83 eV, against a bar of 0.13 and 0.27 for predicting no change"}}, "warnings": "An alloy is one small ordered cell, the interfaces are undoped, and the atoms don't vibrate. Whether a layer could be grown, or would relax its strain, separate or take another structure, is untested. Each bulk layer keeps a centre of inversion, so a ferroelectric is calculated unpolarised. The superlattice's free planes can polarise. In five junctions with a titanate, barring their moves in the plane changed the r²SCAN line-up by up to 0.05 eV. Relaxed in the DFT code's r²SCAN, eleven alloys' lattice constants lay from 0.1% below to 0.8% above the interpolated ones, so an alloy's strains can be out by that much. Two B cations in equal amounts are in rock-salt order, whose gap may be far from a random alloy's. The layers share an AO plane at one interface and a BO₂ plane at the other, and the barriers are the mean of the two. Those planes leave no charge even where the cations' valences differ, so any electron gas is left out.", "definitions": "The barrier for electrons is the second layer's conduction edge less the first's, and that for holes is the first's valence edge less the second's. Of the four methods, the last is the result, and the only one that the check against measurements speaks of. The substrate only sets the lattice in the plane. Strain is positive under tension, against a lattice that in an alloy is interpolated linearly between calculated ones.", "barriers_from_the_first_layer_into_the_second_eV": {"r²SCAN": {"electrons": -0.565, "holes": 0.21}, "HSE06": {"electrons": -0.454, "holes": 0.174}, "dielectric-dependent hybrid": {"electrons": -0.55, "holes": 0.072}, "that hybrid with spin–orbit coupling": {"electrons": -0.551, "holes": 0.066}}, "calculated_alignment": "between straddling and staggered, as one barrier is under 0.1 eV", "layers": [{"material": "LaAl₀.₂₅Y₀.₇₅O₃", "is_an_ordered_model_of_an_alloy": true, "strains_along_the_cell_vectors_in_the_plane_percent": [-1.85, -1.85], "principal_strains_in_the_plane_percent": [-1.85, -1.85], "strain_along_the_growth_percent": 3.6, "mean_bonds_A": {"Al–O": 1.987, "Y–O": 2.235}, "mean_B_O_B_angles_degrees": {"in the plane": 143.8, "across the plane": 145.0}, "electronic_permittivity_r2scan": 4.3, "share_of_exact_exchange": 0.233, "orbitals_of_the_edges_r2scan": {"valence": {"O 2p": 0.933, "Y 4p": 0.01, "La 5p": 0.019, "La 5d": 0.017, "La 4f": 0.011}, "conduction": {"O 2s": 0.009, "O 2p": 0.063, "Al 3p": 0.006, "Y 4d": 0.291, "La 5d": 0.241, "La 4f": 0.388}}, "gap_eV": {"r²SCAN": 4.792, "HSE06": 6.055, "dielectric-dependent hybrid": 6.65, "that hybrid with spin–orbit coupling": 6.654}, "structure_before_relaxing_A": {"symbols": ["O", "O", "O", "O", "O", "O", "O", "O", "O", "O", "O", "O", "Al", "Y", "Y", "Y", "La", "La", "La", "La"], "cell": [[5.733, 0.0, 0.0], [0.0, 5.733, 0.0], [0.0, 0.0, 8.353014]], "positions": [[1.289925, 1.576575, -0.208836], [4.156425, 1.289925, 0.208836], [1.576575, 4.443075, -0.208836], [4.443075, 4.156425, 0.208836], [0.286635, 0.0, 2.088253], [2.579865, 2.8665, 2.088253], [1.289925, 1.576575, 4.385343], [4.156425, 1.289925, 3.967671], [1.576575, 4.443075, 4.385343], [4.443075, 4.156425, 3.967671], [-0.286635, 0.0, 6.26476], [3.153135, 2.8665, 6.26476], [0.0, 0.0, 0.0], [2.8665, 2.8665, 0.0], [0.0, 0.0, 4.176507], [2.8665, 2.8665, 4.176507], [2.8665, 0.0, 2.088253], [0.0, 2.8665, 2.088253], [2.8665, 0.0, 6.26476], [0.0, 2.8665, 6.26476]]}, "structure_after_relaxing_A": {"symbols": ["O", "O", "O", "O", "O", "O", "O", "O", "O", "O", "O", "O", "Al", "Y", "Y", "Y", "La", "La", "La", "La"], "cell": [[5.733, 0.0, 0.0], [0.0, 5.733, 0.0], [0.080797, -0.046436, 8.557297]], "positions": [[1.177632, 1.50319, 8.14069], [4.225068, 1.119578, 0.413212], [1.588728, 4.566985, 8.144086], [4.636164, 4.183374, 0.416608], [0.645584, 0.201761, 1.982027], [2.245102, 3.087817, 2.122137], [1.151155, 1.726474, 4.949774], [4.017889, 1.09004, 3.585881], [1.795908, 4.596524, 4.971416], [4.662642, 3.960089, 3.607523], [5.168212, -0.248198, 6.57527], [3.568695, 2.598746, 6.43516], [0.0, 0.0, 0.0], [2.8665, 2.8665, 0.0], [0.040398, -0.023218, 4.278649], [2.906898, 2.843282, 4.278649], [2.991161, -0.227985, 2.005134], [-0.055892, 2.595616, 1.993257], [2.822636, 0.181549, 6.552163], [0.136689, 3.090947, 6.56404]]}}, {"material": "LaScO₃", "is_an_ordered_model_of_an_alloy": false, "strains_along_the_cell_vectors_in_the_plane_percent": [0.0, 0.0], "principal_strains_in_the_plane_percent": [0.0, 0.0], "strain_along_the_growth_percent": -0.12, "mean_bonds_A": {"Sc–O": 2.104}, "mean_B_O_B_angles_degrees": {"in the plane": 149.3, "across the plane": 147.5}, "electronic_permittivity_r2scan": 4.64, "share_of_exact_exchange": 0.216, "orbitals_of_the_edges_r2scan": {"valence": {"O 2p": 0.96, "La 5p": 0.011, "La 5d": 0.019, "La 4f": 0.006}, "conduction": {"O 2p": 0.022, "Sc 3d": 0.63, "La 5d": 0.099, "La 4f": 0.249}}, "gap_eV": {"r²SCAN": 4.437, "HSE06": 5.776, "dielectric-dependent hybrid": 6.172, "that hybrid with spin–orbit coupling": 6.168}, "structure_before_relaxing_A": {"symbols": ["O", "O", "O", "O", "O", "O", "O", "O", "O", "O", "O", "O", "Sc", "Sc", "Sc", "Sc", "La", "La", "La", "La"], "cell": [[5.733, 0.0, 0.0], [0.0, 5.733, 0.0], [0.0, 0.0, 8.107]], "positions": [[1.289925, 1.576575, -0.202692], [4.156425, 1.289925, 0.202692], [1.576575, 4.443075, -0.202692], [4.443075, 4.156425, 0.202692], [0.286626, 0.0, 2.02675], [2.579874, 2.8665, 2.02675], [1.289925, 1.576575, 4.256192], [4.156425, 1.289925, 3.850808], [1.576575, 4.443075, 4.256192], [4.443075, 4.156425, 3.850808], [-0.286626, 0.0, 6.08025], [3.153126, 2.8665, 6.08025], [0.0, 0.0, 0.0], [2.8665, 2.8665, 0.0], [0.0, 0.0, 4.0535], [2.8665, 2.8665, 4.0535], [2.8665, 0.0, 2.02675], [0.0, 2.8665, 2.02675], [2.8665, 0.0, 6.08025], [0.0, 2.8665, 6.08025]]}, "structure_after_relaxing_A": {"symbols": ["O", "O", "O", "O", "O", "O", "O", "O", "O", "O", "O", "O", "Sc", "Sc", "Sc", "Sc", "La", "La", "La", "La"], "cell": [[5.733, 0.0, 0.0], [0.0, 5.733, 0.0], [0.0, 0.0, 8.097501]], "positions": [[1.182107, 1.69116, 7.6738], [4.048607, 1.17534, 0.423701], [1.684393, 4.55766, 7.6738], [4.550893, 4.04184, 0.423701], [0.56364, 0.175148, 2.024375], [2.30286, 3.041648, 2.024375], [1.182107, 1.69116, 4.472452], [4.048607, 1.17534, 3.625049], [1.684393, 4.55766, 4.472452], [4.550893, 4.04184, 3.625049], [5.16936, -0.175148, 6.073126], [3.43014, 2.691352, 6.073126], [0.0, 0.0, -0.0], [2.8665, 2.8665, -0.0], [0.0, 0.0, 4.048751], [2.8665, 2.8665, 4.048751], [2.921745, -0.229547, 2.024375], [-0.055245, 2.636953, 2.024375], [2.811255, 0.229547, 6.073126], [0.055245, 3.096047, 6.073126]]}}], "superlattice": {"thicknesses_A": {"LaAl₀.₂₅Y₀.₇₅O₃": 23.5, "LaScO₃": 26.3}, "atoms_held": [1, 3, 6, 8, 11, 14, 17, 20, 23, 26, 29, 31, 34, 36, 39, 42, 45, 48, 51, 53, 56, 59, 63, 66, 70, 73, 76, 79, 82, 85, 89, 92, 95, 98, 102, 105, 108, 111, 115, 118], "structure_before_relaxing_A": {"symbols": ["O", "O", "O", "O", "O", "O", "O", "O", "O", "O", "O", "O", "O", "O", "O", "O", "O", "O", "O", "O", "O", "O", "O", "O", "O", "O", "O", "O", "O", "O", "O", "O", "O", "Al", "Al", "Al", "Y", "Y", "Y", "Y", "Y", "Y", "Y", "Y", "La", "La", "La", "La", "La", "La", "La", "La", "La", "La", "La", "O", "O", "O", "O", "O", "O", "O", "O", "O", "O", "O", "O", "O", "O", "O", "O", "O", "O", "O", "O", "O", "O", "O", "O", "O", "O", "O", "O", "O", "O", "O", "O", "O", "O", "O", "O", "O", "O", "O", "Sc", "Sc", "Sc", "Sc", "Sc", "Sc", "Sc", "Sc", "Sc", "Sc", "Sc", "Sc", "Sc", "La", "La", "La", "La", "La", "La", "La", "La", "La", "La", "La", "La", "La"], "cell": [[5.733, 0.0, 0.0], [0.0, 5.733, 0.0], [0.222192, -0.127699, 49.849445]], "positions": [[1.319027, 1.421927, 49.432838], [1.177632, 1.50319, 8.14069], [1.258429, 1.456754, 16.697987], [4.305865, 1.073142, 8.970509], [4.386662, 1.026706, 17.527806], [1.730123, 4.485722, 49.436234], [1.588728, 4.566985, 8.144086], [1.669525, 4.520549, 16.701383], [4.716961, 4.136938, 8.973905], [4.797758, 4.090502, 17.531202], [0.645584, 0.201761, 1.982027], [0.726381, 0.155325, 10.539324], [0.807178, 0.108889, 19.096621], [2.245102, 3.087817, 2.122137], [2.325899, 3.041381, 10.679434], [2.406696, 2.994945, 19.236731], [1.151155, 1.726474, 4.949774], [1.231952, 1.680038, 13.507071], [1.312749, 1.633602, 22.064368], [4.017889, 1.09004, 3.585881], [4.098686, 1.043604, 12.143178], [4.179483, 0.997168, 20.700475], [1.795908, 4.596524, 4.971416], [1.876705, 4.550088, 13.528713], [1.957502, 4.503652, 22.08601], [4.662642, 3.960089, 3.607523], [4.743439, 3.913653, 12.16482], [4.824236, 3.867217, 20.722117], [5.168212, 5.484802, 6.57527], [5.249009, 5.438366, 15.132567], [3.568695, 2.598746, 6.43516], [3.649492, 2.55231, 14.992457], [3.730289, 2.505874, 23.549754], [0.0, 0.0, -0.0], [0.080797, 5.686564, 8.557297], [0.161594, 5.640128, 17.114594], [2.947297, 2.820064, 8.557297], [3.028094, 2.773628, 17.114594], [0.040398, 5.709782, 4.278649], [0.121195, 5.663346, 12.835946], [0.201992, 5.61691, 21.393243], [2.906898, 2.843282, 4.278649], [2.987695, 2.796846, 12.835946], [3.068492, 2.75041, 21.393243], [2.991161, 5.505015, 2.005134], [3.071958, 5.458579, 10.562431], [3.152755, 5.412143, 19.119728], [5.677108, 2.595616, 1.993257], [5.757905, 2.54918, 10.550554], [0.105702, 2.502744, 19.107851], [2.822636, 0.181549, 6.552163], [2.903433, 0.135113, 15.10946], [0.136689, 3.090947, 6.56404], [0.217486, 3.044511, 15.121337], [0.298283, 2.998075, 23.678634], [1.404299, 1.563461, 25.133241], [1.404299, 1.563461, 33.230742], [1.404299, 1.563461, 41.328243], [4.270799, 1.047641, 25.980643], [4.270799, 1.047641, 34.078144], [4.270799, 1.047641, 42.175645], [4.048607, 1.17534, 0.423701], [1.906585, 4.429961, 25.133241], [1.906585, 4.429961, 33.230742], [1.906585, 4.429961, 41.328243], [4.773085, 3.914141, 25.980643], [4.773085, 3.914141, 34.078144], [4.773085, 3.914141, 42.175645], [4.550893, 4.04184, 0.423701], [0.785832, 0.047449, 27.581317], [0.785832, 0.047449, 35.678818], [0.785832, 0.047449, 43.776319], [2.525052, 2.913949, 27.581317], [2.525052, 2.913949, 35.678818], [2.525052, 2.913949, 43.776319], [1.404299, 1.563461, 30.029394], [1.404299, 1.563461, 38.126895], [1.404299, 1.563461, 46.224396], [4.270799, 1.047641, 29.181991], [4.270799, 1.047641, 37.279492], [4.270799, 1.047641, 45.376993], [1.906585, 4.429961, 30.029394], [1.906585, 4.429961, 38.126895], [1.906585, 4.429961, 46.224396], [4.773085, 3.914141, 29.181991], [4.773085, 3.914141, 37.279492], [4.773085, 3.914141, 45.376993], [5.391552, 5.430153, 23.532567], [5.391552, 5.430153, 31.630068], [5.391552, 5.430153, 39.727569], [5.391552, 5.430153, 47.82507], [3.652332, 2.563653, 31.630068], [3.652332, 2.563653, 39.727569], [3.652332, 2.563653, 47.82507], [0.222192, 5.605301, 25.556942], [0.222192, 5.605301, 33.654443], [0.222192, 5.605301, 41.751944], [3.088692, 2.738801, 25.556942], [3.088692, 2.738801, 33.654443], [3.088692, 2.738801, 41.751944], [2.8665, 2.8665, -0.0], [0.222192, 5.605301, 29.605693], [0.222192, 5.605301, 37.703194], [0.222192, 5.605301, 45.800695], [3.088692, 2.738801, 29.605693], [3.088692, 2.738801, 37.703194], [3.088692, 2.738801, 45.800695], [3.143937, 5.375754, 27.581317], [3.143937, 5.375754, 35.678818], [3.143937, 5.375754, 43.776319], [0.166947, 2.509254, 27.581317], [0.166947, 2.509254, 35.678818], [5.899947, 2.509254, 43.776319], [3.033447, 0.101848, 23.532567], [3.033447, 0.101848, 31.630068], [3.033447, 0.101848, 39.727569], [3.033447, 0.101848, 47.82507], [0.277437, 2.968348, 31.630068], [0.277437, 2.968348, 39.727569], [0.277437, 2.968348, 47.82507]]}, "structure_after_relaxing_A": {"symbols": ["O", "O", "O", "O", "O", "O", "O", "O", "O", "O", "O", "O", "O", "O", "O", "O", "O", "O", "O", "O", "O", "O", "O", "O", "O", "O", "O", "O", "O", "O", "O", "O", "O", "Al", "Al", "Al", "Y", "Y", "Y", "Y", "Y", "Y", "Y", "Y", "La", "La", "La", "La", "La", "La", "La", "La", "La", "La", "La", "O", "O", "O", "O", "O", "O", "O", "O", "O", "O", "O", "O", "O", "O", "O", "O", "O", "O", "O", "O", "O", "O", "O", "O", "O", "O", "O", "O", "O", "O", "O", "O", "O", "O", "O", "O", "O", "O", "O", "Sc", "Sc", "Sc", "Sc", "Sc", "Sc", "Sc", "Sc", "Sc", "Sc", "Sc", "Sc", "Sc", "La", "La", "La", "La", "La", "La", "La", "La", "La", "La", "La", "La", "La"], "cell": [[5.733, 0.0, 0.0], [0.0, 5.733, 0.0], [0.222192, -0.127699, 49.849445]], "positions": [[1.451915, 1.426015, 49.475135], [1.177632, 1.50319, 8.14069], [1.258132, 1.458213, 16.687739], [4.305865, 1.073142, 8.970509], [4.382724, 1.025664, 17.511331], [1.766415, 4.400078, 49.474719], [1.588728, 4.566985, 8.144086], [1.66844, 4.517569, 16.69329], [4.716961, 4.136938, 8.973905], [4.793508, 4.090058, 17.516207], [0.579544, 0.164418, 1.902387], [0.726381, 0.155325, 10.539324], [0.8006, 0.102166, 19.052303], [2.295093, 3.054794, 2.014838], [2.325899, 3.041381, 10.679434], [2.407677, 2.996071, 19.226439], [1.145875, 1.719003, 4.910835], [1.231952, 1.680038, 13.507071], [1.322233, 1.62846, 22.018695], [3.974101, 1.052025, 3.549872], [4.098686, 1.043604, 12.143178], [4.178406, 1.001851, 20.675337], [1.779234, 4.585263, 4.931041], [1.876705, 4.550088, 13.528713], [1.957616, 4.509337, 22.031755], [4.688169, 3.923841, 3.57145], [4.743439, 3.913653, 12.16482], [4.831186, 3.859865, 20.684127], [5.157213, 5.478684, 6.542884], [5.249009, 5.438366, 15.132567], [3.556436, 2.597963, 6.408198], [3.649492, 2.55231, 14.992457], [3.717579, 2.524765, 23.572087], [0.046048, 0.003293, 0.002482], [0.080797, 5.686564, 8.557297], [0.159723, 5.639794, 17.099895], [2.947297, 2.820064, 8.557297], [3.027467, 2.772806, 17.105128], [0.017537, 5.709223, 4.241615], [0.121195, 5.663346, 12.835946], [0.213383, 5.614128, 21.314936], [2.905052, 2.839466, 4.225216], [2.987695, 2.796846, 12.835946], [3.082446, 2.76073, 21.382905], [2.974325, 5.523069, 1.903104], [3.071958, 5.458579, 10.562431], [3.151853, 5.410992, 19.098892], [5.678718, 2.633576, 1.908218], [5.757905, 2.54918, 10.550554], [0.110768, 2.505871, 19.07766], [2.805656, 0.179269, 6.519925], [2.903433, 0.135113, 15.10946], [0.134295, 3.08681, 6.537725], [0.217486, 3.044511, 15.121337], [0.308353, 2.992846, 23.610797], [1.405984, 1.55271, 25.185857], [1.404299, 1.563461, 33.230742], [1.406012, 1.566897, 41.342574], [4.265966, 1.054442, 26.039024], [4.270799, 1.047641, 34.078144], [4.273302, 1.05496, 42.209709], [4.219819, 1.206416, 0.339155], [1.878244, 4.416262, 25.186769], [1.906585, 4.429961, 33.230742], [1.907929, 4.434813, 41.342321], [4.754454, 3.923836, 26.036812], [4.773085, 3.914141, 34.078144], [4.775181, 3.920164, 42.210207], [4.542743, 4.179468, 0.344599], [0.768248, 0.044665, 27.604645], [0.785832, 0.047449, 35.678818], [0.779411, 0.057374, 43.821593], [2.524764, 2.909887, 27.609433], [2.525052, 2.913949, 35.678818], [2.533847, 2.923047, 43.808068], [1.395779, 1.564932, 30.037485], [1.404299, 1.563461, 38.126895], [1.38265, 1.597994, 46.254435], [4.258854, 1.038934, 29.21666], [4.270799, 1.047641, 37.279492], [4.254373, 1.033825, 45.459039], [1.905823, 4.43269, 30.036921], [1.906585, 4.429961, 38.126895], [1.930403, 4.458986, 46.262496], [4.773561, 3.905483, 29.216217], [4.773085, 3.914141, 37.279492], [4.793589, 3.912495, 45.46791], [5.303618, 5.390276, 23.546325], [5.389903, 5.429192, 31.642267], [5.391552, 5.430153, 39.727569], [5.474983, 5.48124, 47.961646], [3.649029, 2.56306, 31.641921], [3.652332, 2.563653, 39.727569], [3.606875, 2.597069, 47.863901], [0.181995, 5.607585, 25.581914], [0.222192, 5.605301, 33.654443], [0.223873, 5.610375, 41.776401], [3.103857, 2.740868, 25.591849], [3.088692, 2.738801, 33.654443], [3.090733, 2.744437, 41.770131], [2.852202, 2.867638, 0.005954], [0.213748, 5.602689, 29.623587], [0.222192, 5.605301, 37.703194], [0.236132, 5.619789, 45.880339], [3.086285, 2.736456, 29.625314], [3.088692, 2.738801, 37.703194], [3.078803, 2.74383, 45.841901], [3.121044, 5.374205, 27.620497], [3.143937, 5.375754, 35.678818], [3.145882, 5.386017, 43.819739], [0.171587, 2.506491, 27.616711], [0.166947, 2.509254, 35.678818], [5.901595, 2.516924, 43.824964], [2.98079, 0.123636, 23.617813], [3.033807, 0.102416, 31.638201], [3.033447, 0.101848, 39.727569], [3.063182, 0.07533, 47.887322], [0.271944, 2.968765, 31.639094], [0.277437, 2.968348, 39.727569], [0.259475, 2.96662, 47.898595]]}}, "run_times": ["r²SCAN relaxation of a strained layer in the DFT code, 4 runs (20 atoms): 45 to 103 s each on 16 vCPUs (AMD EPYC, Intel Xeon).", "r²SCAN bands and permittivity of a strained layer in the DFT code, 2 runs (20 atoms): 61 to 138 s each on 16 vCPUs (AMD EPYC).", "r²SCAN, HSE06, dielectric-dependent hybrid and spin–orbit levels of a strained layer in the DFT code, 2 runs (20 atoms): 133 to 190 s each on 16 vCPUs (AMD EPYC).", "r²SCAN relaxation of the superlattice (120 atoms): 218 s on 16 vCPUs (AMD EPYC)."]}